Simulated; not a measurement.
{"formula": "BiRhO3", "space_group": "R3c", "property": "spin–orbit splittings at the band edges", "method": {"name": "r²SCAN with spin–orbit coupling", "program": "dft", "known_error": "In our tests on 11 semiconductors with no atom heavier than tellurium, r²SCAN's split-off energies were typically 5% under the measured ones (in Carrier and Wei, arXiv:cond-mat/0403409), while its gaps are usually too narrow, and its spin splittings have had only one test against measurement (Sakano et al., arXiv:1205.3005)."}, "notes": ["The bands, and so the gap, were made self-consistent with spin–orbit coupling, with no atom moved.", "Coordinates of k are in the reciprocal axes of the conventional cell.", "The remaining notes are on the crystal's structure and ground state.", "With spin–orbit coupling a gap in r²SCAN is usually too narrow, so it needn't be nearer the real one than the gap without."], "caution": "Some of these results are doubtful; see the notes after them.", "values": {"r²SCAN_gap_without_the_coupling_eV": 0.78, "r²SCAN_gap_with_the_coupling_eV": 0.66, "valence_top_at": "near k = (0, 0.54, 0.15)", "conduction_bottom_at": "Γ", "valence_spin_splitting_meV": 100, "conduction_spin_splitting_meV": 0, "conduction_spin_splitting_coefficient_α_eV_Å": 0.12}, "measured": ["Measured on BiRhO3 (Pnma): band gap 1.3 eV (powder, diffuse reflectance)."], "structure": {"cell": {"a": 5.692, "c": 13.243}, "sites": [["Bi", "6a", 0, 0, 0], ["Rh", "6a", 0, 0, 0.2323], ["O", "18b", 0.0935, 0.3647, 0.3002]], "relaxed_in": "r²SCAN", "starting_structure": "a calculated one from the Alexandria database"}, "ground_state": {"method": "r²SCAN", "program": "dft", "energy_above_hull_meV_per_atom": 37, "magnetic_order": "none"}, "notes_on_the_results": {"notes": ["r²SCAN's gap with the coupling, 0.66 eV, is well under HSE06's with spin–orbit coupling, 1.83, which can make the spin splittings many times too large.", "Without the coupling, neither edge is a threefold level that lies clear of the other bands, so no split-off energy is given.", "Spins at the valence edge: the band's two branches lie 102 meV apart. The edge is a valley away from the k-points at which time reversal makes them meet, so it has no linear coefficient. Of such points the band comes nearest to the edge at the zone-boundary point k = (0.5, 0, 0.5), 237 meV lower, near which its branches part by 2αk, with α of 1.56 eV Å roughly along [2 1 1] and next to nothing across it.", "Spins at the conduction edge: the band's two branches lie within 1 meV of each other. Near Γ they part by 2αk, with a linear coefficient α of 0.12 eV Å across [0 0 1] and next to nothing along it. The two branches carry next to no spin.", "The remaining notes are on the crystal's structure and ground state.", "Another structure of this formula, one built by analogy with a form of CaRhO₃, in space group Cmcm, lies 37 meV per atom below the crystal.", "Another structure of this formula, one from the Materials Project in space group Pnma, lies 12 meV per atom below the crystal.", "In our tests on compounds of Rh, Ir, Pd, Pt or Au with oxygen or a halogen, so narrow a gap in r²SCAN was typically 45 to 65% narrower than HSE06's, which may itself be too wide."]}, "run_times": {"this_property": ["r²SCAN+SOC single point with band energies (10 atoms, 5×5×5 k-mesh, with a search for the band edges over many further k-points): 13 s on 16 vCPUs (AMD EPYC)."]}}